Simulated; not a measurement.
{"formula": "Au7Al5", "space_group": "C2/m", "property": "relaxed structure and formation energy", "method": {"name": "r²SCAN", "program": "our DFT code", "known_error": "On alloys and other crystals with few anions or none in our tests, it missed measured formation enthalpies by 0.05 eV per atom and volumes by 1.5% on average. Its competing phases and elements may have used any of our builds. Put on one zero, their energies agreed within 0.13 meV per atom in nine of ten, but about one magnetic run in fifty ended in another state."}, "notes": ["A learned potential took the relaxation's first steps, and DFT finished it. No distortion of lower symmetry was looked for, except any that an order of spins or orbitals brings, so the crystal may be unstable against one.", "The values with spin–orbit coupling rest on a further run, with no atom moved. All the others leave it out. In our tests on six compounds, our DFT code and VASP differed by 0.01 eV per atom on average in the coupling's effect on the formation energy.", "The hull is built from a list of measured and predicted phases of these elements, in the same method. Most of those were relaxed by a learned potential and then loosely by DFT, which in a few left the potential's cell as it was.", "In our tests the cohesive energies of 22 transition metals missed by 0.4 eV per atom on average, and a compound carries its elements' errors in proportion.", "The states at the Fermi level are averaged over about 0.1 eV.", "A label such as Au1 counts that element's sites, in the structure's order.", "The formation energy is relative to fcc Au and fcc Al.", "Our list of phases has no other structure of this formula, so none was compared."], "structure": {"cell": {"a": 13.238, "b": 3.368, "c": 10.653, "beta": 122}, "sites": [["Au", "2a", 0, 0, 0], ["Au", "4i", 0.1491, 0, 0.7836], ["Au", "4i", 0.1753, 0, 0.537], ["Au", "4i", 0.4464, 0, 0.7195], ["Al", "2d", 0, 0.5, 0.5], ["Al", "4i", 0.2053, 0, 0.2446], ["Al", "4i", 0.3532, 0, 0.0228]], "relaxed_in": "r²SCAN", "before_relaxation": {"source": "a calculated one from the Alexandria database", "space_group": "C2/m", "cell": {"a": 13.368, "b": 3.388, "c": 10.856, "beta": 122.47}, "sites": [["Au", "2a", 0, 0, 0], ["Au", "4i", 0.1483, 0, 0.7837], ["Au", "4i", 0.1746, 0, 0.5383], ["Au", "4i", 0.4436, 0, 0.719], ["Al", "2d", 0, 0.5, 0.5], ["Al", "4i", 0.2049, 0, 0.2431], ["Al", "4i", 0.3532, 0, 0.0239]]}}, "values": {"formation_energy_eV_per_atom": -0.308, "energy_above_hull_meV_per_atom": 64, "cohesive_energy_eV_per_atom": 3.8, "band_gap_eV": 0.0, "states_at_fermi_level_per_eV_per_atom": 0.28, "unenhanced_sommerfeld_coefficient_mJ_per_K2_per_mol_of_atoms": 0.65, "density_g_per_cm3": 12.48, "volume_Å3_per_atom": 16.78, "magnetic_order": "none", "formation_energy_with_spin_orbit_eV_per_atom": -0.331, "band_gap_with_spin_orbit_eV": 0.0, "states_at_fermi_level_with_spin_orbit_per_eV_per_atom": 0.27, "dimensions_of_bonding": 3, "is_polar": false, "nearest_neighbours_Å": {"Au–Al": 2.55}, "neighbours": {"Au1": "6 Al (2 at 2.58 and 4 at 2.68 Å) and 4 Au at 3.17 Å", "Au2": "7 Al (5 at 2.55 to 2.69 and 2 at 3.09 Å) and 3 Au (1 at 2.83 and 2 at 2.93 Å)", "Au3": "4 Al (2 at 2.62 and 2 at 2.72 Å) and 6 Au at 2.83 to 3.04 Å", "Au4": "4 Al (1 at 2.62, 1 at 2.78 and 2 at 2.80 Å) and 9 Au at 2.87 to 3.37 Å", "Al1": "10 Au (4 at 2.72, 2 at 2.78 and 4 at 3.09 Å)", "Al2": "7 Au at 2.58 to 2.80 Å and 2 Al at 3.03 Å", "Al3": "6 Au (1 at 2.55, 1 at 2.62 and 4 at 2.68 Å) and 4 Al (2 at 3.02 and 2 at 3.03 Å)"}, "lowest_mixture_of_other_formulas": [{"formula": "Au7Al4", "space_group": "P2_1/m", "share_of_atoms": 0.825, "formation_energy_eV_per_atom": -0.349, "structure_is_from": "our own calculations"}, {"formula": "AuAl2", "space_group": "Fm-3m", "share_of_atoms": 0.175, "formation_energy_eV_per_atom": -0.483, "structure_is_from": "the Materials Project"}], "energy_above_that_mixture_meV_per_atom": 64}, "notes_on_the_results": {"notes": ["The relaxed crystal is itself among the listed phases, one from Alexandria.", "No lower state came from starting with parallel spins."]}, "run_times": {"relaxation_and_ground_state": ["The learned potential PET-MAD, first guess at the structure, which DFT may not use (12 atoms): 10 s on 4 vCPUs (Intel Xeon).", "Our DFT code, r²SCAN single point, 2 runs (12 atoms): 16 s (225 k-points, light settings) and 26 s (54 k-points, spin-polarised) on 4 vCPUs.", "Our DFT code, r²SCAN single point, 3 runs (12 atoms): from 10 s (225 k-points, spin-polarised, light settings) to 13 s (450 k-points) on 16 vCPUs (AMD EPYC), summing to 34 s.", "Our DFT code, r²SCAN relaxation, 2 runs (12 atoms): 15 s (225 k-points, 7 steps) and 24 s (450 k-points, 6 steps) on 16 vCPUs (AMD EPYC).", "Our DFT code, r²SCAN single point with band energies (12 atoms, 240 k-points, bands at 314 k-points): 19 s on 16 vCPUs (AMD EPYC).", "Our DFT code, r²SCAN single point with density of states (12 atoms, 108 k-points, 864-point k-mesh for the density of states): 14 s on 16 vCPUs (AMD EPYC).", "Our DFT code, r²SCAN+SOC single point with density of states (12 atoms, 108 k-points, 864-point k-mesh for the density of states): 42 s on 16 vCPUs (AMD EPYC).", "Together these used 43 vCPU-minutes."]}}